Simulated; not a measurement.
{"formula": "TiMo", "space_group": "Cmmm", "property": "orbital make-up of the electronic states", "method": {"name": "r²SCAN, with Löwdin's projections of the states", "program": "our DFT code", "known_error": "In our tests on 61 crystals, our DFT code and VASP agreed within 0.05 eV on a centre and 1 point on a share nine times in ten, but another choice of orbitals often changes a share by 10 to 60% of itself, and typically moves a centre by 0.1 eV, or by 0.3 for an early metal's d and 0.7 for a metal's p."}, "notes": ["Our DFT code projects the states on free atoms' orbitals, made orthogonal by Löwdin's method, and our own script averages over energy, so counts and shares are approximate.", "A shell's centre is the mean energy of the middle 80% of its filled states, over all its element's atoms, and its marks are the means around their 10% and 90% points. Its count includes its share of the bonds, so a formally empty shell has one too.", "Energies are from the Fermi level, and states are counted down to −17 eV. A shell may have gaps between its marks, so its centre is a mean and needn't be a level. Weight in a distant band can pull a mark far out, and the centre too.", "Densities of states are of both spins, and are converged to about 5%, except beside narrow peaks and in dips. Those at the Fermi level are averaged over about 0.1 eV, so beside a steep edge they take in its tail.", "The rest of the states lies in shells that aren't named, such as most elements' outer s, or in no orbital, as between the atoms. Most metals' empty p shells aren't projected on, so their neighbours' counts and shares take in part of that weight."], "caution": "The crystal's structure or ground state is in some doubt; see the notes after the results.", "structure": {"cell": {"a": 4.499, "b": 15.903, "c": 4.493}, "sites": [["Ti", "2a", 0, 0, 0], ["Ti", "4i", 0, 0.1898, 0], ["Ti", "4j", 0, 0.3076, 0.5], ["Mo", "2c", 0.5, 0, 0.5], ["Mo", "4i", 0, 0.4008, 0], ["Mo", "4j", 0, 0.0989, 0.5]], "relaxed_in": "r²SCAN", "starting_structure": "a calculated one from the Open Quantum Materials Database"}, "values": {"filled_shells": {"Ti 3d": {"electrons_per_atom": 2.8, "centre_eV": -1.38, "lower_mark_eV": -3.1, "upper_mark_eV": -0.2}, "Mo 4d": {"electrons_per_atom": 5.4, "centre_eV": -1.99, "lower_mark_eV": -3.6, "upper_mark_eV": -0.5}}, "states_at_the_fermi_level_per_eV_per_atom": 1.13, "mean_states_per_eV_per_atom_in_ranges_from_the_fermi_level": {"−1.5 to 0 eV": 1.33, "−0.3 to 0 eV": 1.35, "0 to 0.3 eV": 1.04, "0 to 1.5 eV": 0.7}, "shares_at_the_fermi_level_percent": {"Ti 3d": 49, "Mo 4d": 38, "the rest": 14}, "states_at_the_fermi_level_per_eV_per_atom_of_its_element": {"Ti 3d": 1.1, "Mo 4d": 0.85}}, "ground_state": {"method": "r²SCAN", "program": "our DFT code", "energy_above_hull_meV_per_atom": 72, "magnetic_order": "antiferromagnetic", "kind_of_order_is_decided_in_this_method": false}, "notes_on_the_results": {"notes": ["Within 1.5 eV of the Fermi level the density of states, per eV and atom and averaged over about 0.1 eV, is highest (1.53) at −0.75 eV. Within 1.5 eV of the Fermi level it is lowest (0.38) at +1.00 eV.", "The remaining notes are on the crystal's structure and ground state.", "Another structure of this formula, one from Alexandria in space group Imma, lies 65 meV per atom below the crystal.", "The magnetic order is undecided, since the lowest states are too close to rank with confidence. DFT often gives a metal weak moments that the real one lacks, so this one's may not be real."]}, "run_times": {"this_property": ["Our DFT code, r²SCAN single point with density of states (20 atoms, 192 k-points, 1,125-point k-mesh for the density of states, spin-polarised): 3.4 min on 16 vCPUs (Intel Xeon)."]}}